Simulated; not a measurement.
{"formula": "Na2ThPuTe4", "space_group": "P2/m", "property": "magnetic ground state among collinear orders", "method": {"name": "r²SCAN+rVV10", "program": "dft", "known_error": "On compounds of Ce, Yb and the actinides in our tests, it told rightly whether a magnet has a net moment or is an antiferromagnet in 29 of 41, and gave moments to 30 of 43 that have no magnetic order."}, "notes": ["The moments are spins alone, and a site's is that within a sphere whose radius is about 0.4 of its atom's shortest bond.", "A label such as Te2 counts that element's sites, in the structure's order.", "The values with spin–orbit coupling rest on a further run, with no atom moved and the spins started along c. All the others leave it out. A small change in an actinide's spin doesn't show that the coupling matters little.", "The polarisation is averaged over about 0.1 eV.", "A partly filled 5f shell has several states in r²SCAN, and a calculation can end in one that is up to 0.1 eV per atom above the lowest, with another gap and another ranking of the magnetic orders. In our tests, r²SCAN's volumes for metals with moments on plutonium ran from 6% too small to 10% too large.", "The moments on plutonium are the spins alone, without the orbital moment, which opposes the spin and is usually as large or larger. The real moments on plutonium, and their order, may be quite different, and in many such metals they vanish. With five 5f electrons plutonium's real moment is about 1 μB at most, and with six it is zero, so a larger spin here doesn't mean a larger real moment.", "r²SCAN+rVV10 can give a metal moments that are too large, or that the real one lacks, and can choose the wrong order."], "caution": "Some of these results are doubtful; see the notes after them.", "structure": {"cell": {"a": 7.814, "b": 4.484, "c": 7.871, "beta": 108.97}, "sites": [["Na", "1a", 0, 0, 0], ["Na", "1e", 0.5, 0.5, 0], ["Th", "1f", 0, 0.5, 0.5], ["Pu", "1g", 0.5, 0, 0.5], ["Te", "2m", 0.2449, 0, 0.7451], ["Te", "2n", 0.2472, 0.5, 0.257]], "relaxed_in": "r²SCAN+rVV10", "starting_structure": "a calculated one from the Alexandria database"}, "values": {"magnetic_order": "ferromagnetic", "kind_of_order_is_decided_in_this_method": false, "net_moment_μB_per_formula_unit": 5.9, "magnetisation_T": 0.26, "site_moments_μB": {"Th": 0.12, "Pu": 5.32, "Te2": -0.04}, "spin_polarisation_at_fermi_level_percent": 70, "with_spin_orbit": {"sizes_of_spin_moments_μB": {"Pu": 5.1}, "net_spin_moment_μB_per_formula_unit": 5.77}, "without_it_on_the_same_k_points": {"sizes_of_spin_moments_μB": {"Pu": 5.33}, "net_spin_moment_μB_per_formula_unit": 5.93}, "list_of_orders": [{"order": "spins opposed in none of the Pu–Pu pairs at 4.48 Å, none at 7.81 Å and all at 7.87 Å", "energy_meV_per_magnetic_atom": -1.0}, {"order": "parallel spins", "energy_meV_per_magnetic_atom": 0}, {"order": "spins opposed in none of the Pu–Pu pairs at 4.48 Å, all at 7.81 Å and none at 7.87 Å", "energy_meV_per_magnetic_atom": 6.0}, {"order": "spins opposed in none of the Pu–Pu pairs at 4.48 Å, all at 7.81 Å and all at 7.87 Å", "energy_meV_per_magnetic_atom": 12.8}, {"order": "spins opposed in all of the Pu–Pu pairs at 4.48 Å, all at 7.81 Å and none at 7.87 Å", "energy_meV_per_magnetic_atom": 19.3}]}, "ground_state": {"method": "r²SCAN+rVV10", "program": "dft", "energy_above_hull_meV_per_atom": 18}, "notes_on_the_results": {"notes": ["By their coarse meshes of k-points, the list's energies can be several meV off.", "The magnetic order is undecided, since the lowest states are too close to rank with confidence. One of them has opposed spins and no net moment, and the values are for another.", "This is the lowest state found from nine collinear starts. The list's distances and energies, per Pu, are from rougher runs with fewer k-points, on the structure relaxed from parallel spins. With the full k-points, and relaxed only where that promised a gain, the best other state lies 2.1 meV per Pu higher. The list leaves out further states, from +23 up.", "It isn't a half-metal: the minority spin has a gap of 1.74 eV, but the Fermi level lies 0.21 eV above it. DFT can miss strong correlation in the 5f bands of plutonium, so the real states at the Fermi level may be quite different."]}}